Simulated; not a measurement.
{"formula": "AgCuAlF6", "space_group": "P-31c", "property": "relaxed structure and formation energy", "method": {"name": "r²SCAN", "program": "dft", "known_error": "On oxides and halides in our tests, it missed measured formation enthalpies by 0.07 eV per atom and volumes by 1% on average. Its competing phases and elements may have used any of our builds. Put on one zero, their energies agreed within 0.13 meV per atom in nine of ten, but about one magnetic run in fifty ended in another state."}, "notes": ["A learned potential took the relaxation's first steps, and DFT finished it. No distortion of lower symmetry was looked for, except any that an order of spins or orbitals brings, so the crystal may be unstable against one.", "The hull is built from a list of measured and predicted phases of these elements, in the same method. Most of those were relaxed by a learned potential and then loosely by DFT, which in a few left the potential's cell as it was.", "In our tests the cohesive energies of 22 transition metals missed by 0.4 eV per atom on average, and a compound carries its elements' errors in proportion.", "The formation energy is relative to fcc Ag, fcc Cu, fcc Al and F₂ molecules.", "Our list of phases has no other structure of this formula, so none was compared.", "r²SCAN can choose the wrong magnetic order, or give one to a crystal that really has none."], "caution": "Some of these results are doubtful; see the notes after them.", "values": {"formation_energy_eV_per_atom": -2.552, "energy_above_hull_meV_per_atom": 50, "cohesive_energy_eV_per_atom": 4.29, "band_gap_eV": 0.82, "gap_is_direct": false, "least_direct_gap_eV": 0.9, "density_g_per_cm3": 4.41, "volume_Å3_per_atom": 13.06, "magnetic_order": "antiferromagnetic", "kind_of_order_is_decided_in_this_method": false, "net_moment_μB_per_formula_unit": 0.0, "dimensions_of_bonding": 3, "is_polar": false, "nearest_neighbours_Å": {"Al–F": 1.81, "Cu–F": 2.03, "Ag–F": 2.46}, "neighbours": {"Ag": "6 F at 2.46 Å [AgF₆ octahedron, angles 85 to 95°]", "Cu": "6 F at 2.03 Å [CuF₆ octahedron, angles 74 to 97°]", "Al": "6 F at 1.81 Å [AlF₆ octahedron, angles 84 to 93°]", "F": "1 Al at 1.81 Å, 1 Cu at 2.03 Å (Al–F–Cu 101°) and 1 Ag at 2.46 Å"}, "shortest_distances_of_other_pairs_Å": {"Cu–Al": 2.97, "Ag–Cu": 3.93, "Ag–Al": 3.93}, "lowest_mixture_of_other_formulas": [{"formula": "Ag2AlF5", "space_group": "Immm", "share_of_atoms": 0.444, "formation_energy_eV_per_atom": -2.545, "structure_is_from": "Alexandria"}, {"formula": "CuF2", "space_group": "P2_1/c", "share_of_atoms": 0.333, "formation_energy_eV_per_atom": -1.833, "structure_is_from": "the Materials Project"}, {"formula": "AlF3", "space_group": "R-3c", "share_of_atoms": 0.222, "formation_energy_eV_per_atom": -3.87, "structure_is_from": "the Materials Project"}], "energy_above_that_mixture_meV_per_atom": 50}, "structure": {"cell": {"a": 5.139, "c": 10.279}, "sites": [["Ag", "2b", 0, 0, 0], ["Cu", "2c", "1/3", "2/3", 0.25], ["Al", "2d", "2/3", "1/3", 0.25], ["F", "12i", 0.0309, 0.3867, 0.6506]], "relaxed_in": "r²SCAN", "before_relaxation": {"source": "a calculated one from the Alexandria database", "space_group": "P-31c", "cell": {"a": 5.227, "c": 10.266}, "sites": [["Ag", "2b", 0, 0, 0], ["Cu", "2c", "1/3", "2/3", 0.25], ["Al", "2d", "2/3", "1/3", 0.25], ["F", "12i", 0.0329, 0.387, 0.6492]]}}, "notes_on_the_results": {"notes": ["The lowest orders that were compared lie within 1 meV per magnetic atom of each other, so in this method the crystal would order only below about 10 K, if at all, unless other pairs of spins couple more strongly.", "Through its 6 F, Ag shares corners with 6 Cu and 6 Al. Through its 6 F, Cu shares edges with 3 Al, and corners with 6 Ag. Through its 6 F, Al shares edges with 3 Cu, and corners with 6 Ag.", "The magnetic order is undecided, since the lowest states are too close to rank with confidence.", "The gap depends on the order: in r²SCAN and on the same k-points, another state, with a net moment of 1.0 μB per formula unit, has a gap that is 0.11 eV narrower.", "A distortion to a lower symmetry strains the crystal by up to 1.7% and shifts atoms by up to 0.09 Å, which is averaged out in the structure that is given. Before that averaging, Cu has 6 F (2 at 1.90, 2 at 2.07 and 2 at 2.11 Å).", "The band gap is indirect, from Γ to a point near k = (0.22, 0.22, 0.16). The least direct gap lies at a point near k = (0.16, 0.17, 0.44). Here k is in the reciprocal axes of the conventional cell.", "Without a U, the gap in r²SCAN of a compound with moments on an open d shell can be several times too narrow."]}, "run_times": {"relaxation_and_ground_state": ["The learned potential PET-MAD, first guess at the structure, which DFT may not use (18 atoms): 10 s on 4 vCPUs (AMD EPYC).", "r²SCAN single point, 8 runs (18 atoms): from 12 s (108 k-points, light settings) to 19 s (108 k-points, spin-polarised, light settings) on 4 vCPUs (AMD EPYC), summing to 2.2 min.", "r²SCAN single point, 19 runs (spin-polarised): from 7 s (18 atoms, 75 k-points, light settings) to 36 s (36 atoms, 90 k-points) on 16 vCPUs (AMD EPYC), summing to 5.5 min.", "r²SCAN relaxation (18 atoms, 256 k-points, spin-polarised, 5 steps): 62 s on 16 vCPUs (AMD EPYC).", "r²SCAN single point, 3 runs (spin-polarised): from 15 s (36 atoms, 48 k-points, light settings) to 30 s (18 atoms, 500 k-points) on 16 vCPUs (AMD EPYC), summing to 65 s.", "r²SCAN relaxation, 2 runs (spin-polarised): 30 s (18 atoms, 108 k-points, 11 steps) and 54 s (36 atoms, 54 k-points, 8 steps) on 16 vCPUs (AMD EPYC).", "r²SCAN single point with band energies, 2 runs (18 atoms, 160 k-points, spin-polarised): 26 s (bands at 34 k-points) and 51 s (bands at 181 k-points) on 16 vCPUs (AMD EPYC).", "Together these used 2.9 vCPU-hours."]}}